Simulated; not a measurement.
{"formula": "Na2MnV2Se6", "space_group": "C2/m", "property": "plasma frequency and Fermi velocity", "method": {"name": "r²SCAN", "program": "The DFT code and BoltzTraP2 26.3.1", "known_error": "In our tests on 28 metals, its plasma frequencies missed the measured ones by 13% in the median and were mostly too high, most of all in the magnets Fe and FeSn, at 1.7 and 2.6 times the measured."}, "notes": ["BoltzTraP2 interpolated the bands from 638 irreducible k-points. The sums over the Fermi surface are at 300 K, without spin–orbit coupling. The plasma frequency is Drude's, unscreened. All electrons are taken to have one mean free path λ, which isn't calculated. Correlations that make electrons heavier are left out.", "These are the figures of the magnetic order that is given, and can change much with that order.", "The remaining notes are on the crystal's structure and ground state.", "r²SCAN can give a metal moments that are too large, or that the real one lacks, and can choose the wrong order."], "caution": "Some of these results are doubtful; see the notes after them.", "values": {"plasma_frequency_eV": 0.26, "rms_fermi_velocity_1e5_m_per_s": 0.91, "resistivity_times_mean_free_path_1e-16_ohm_m2": 715, "lowest_plasma_frequency_eV": 0.2, "highest_plasma_frequency_eV": 0.3, "resistivity_times_mean_free_path_along_best_axis_1e-16_ohm_m2": 555, "resistivity_times_mean_free_path_along_worst_axis_1e-16_ohm_m2": null, "spin_polarisation_of_current_percent": 100}, "structure": {"cell": {"a": 6.436, "b": 10.908, "c": 7.246, "beta": 105.65}, "sites": [["Na", "4g", 0, 0.1763, 0], ["Mn", "2c", 0, 0, 0.5], ["V", "4h", 0, 0.3487, 0.5], ["Se", "4i", 0.2662, 0, 0.2849], ["Se", "8j", 0.2202, 0.167, 0.6961]], "relaxed_in": "r²SCAN", "starting_structure": "a calculated one from the Alexandria database"}, "ground_state": {"method": "r²SCAN", "program": "dft", "energy_above_hull_meV_per_atom": 0, "magnetic_order": "ferromagnetic", "kind_of_order_is_decided_in_this_method": false}, "notes_on_the_results": {"notes": ["The plasma frequency is 0.30 eV along b, 0.27 at 3° from a and 0.20 at 3° from the normal to the ab plane, with a root mean square of 0.26.", "The resistivity times λ is 555 × 10⁻¹⁶ Ω m² along b, 625 at 2° from a and 1300 at 2° from the normal to the ab plane, with a harmonic mean of 715. A product of over 999 isn't given as a value, since it is only rough, and the k-mesh's noise can make it far too low.", "The mean plasma frequency is 0.26 eV for the majority spin and 0.00 eV for the minority spin, which add in squares. In these sums the two spins have 0.07 and 0.00 states per eV and atom. With one relaxation time, the current's spin polarisation is 100%, in favour of the majority spin.", "A plasma frequency under 0.2 eV may be mostly the k-mesh's noise.", "In this method it has few carriers, whose number rests on a slight overlap of the bands, so these figures are only rough.", "The remaining notes are on the crystal's structure and ground state.", "The magnetic order is undecided, since the lowest states are too close to rank with confidence.", "The ground state's bands, in r²SCAN, touch or overlap only slightly, and that functional can close a real gap."]}, "run_times": {"this_property": ["r²SCAN single point with band energies, 5 runs (11 atoms, 384 k-points, spin-polarised): from 44 s (bands at 256 k-points) to 2.1 min (bands at 320 k-points) on 16 vCPUs (Intel Xeon), summing to 6.3 min.", "BoltzTraP2, band interpolation and Boltzmann transport, 3 runs (11 atoms, 8 bands): from 3 s (102 irreducible k-points) to 3 s (638 irreducible k-points) on 4 vCPUs (AMD EPYC), summing to 9 s.", "Together these used 1.7 vCPU-hours."]}}